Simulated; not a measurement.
{"formula": "La2MgTiO6", "space_group": "P2_1/c", "property": "the gap's shift by zero-point motion and by warming, and its slope", "method": {"name": "the gap with temperature, starting from the crystal as relaxed in r²SCAN", "program": "VASP 6.6.1; our DFT code; the learned potential PET-MAD; the learned potential PET-OMat", "settings": {"functional": "r2SCAN"}, "run_in": "r²SCAN", "in_general": "Second-order perturbation theory (Allen, Heine and Cardona, non-adiabatic) shifts the ground state's band edges by PBEsol's or r²SCAN's harmonic phonons, corrected for long polar waves. Thermal expansion comes from a learned potential, which relaxes the crystal itself, and its effect from the ground state's method. Anharmonicity, spin–orbit coupling and excitons are omitted. PBE's zero-point shifts mostly lie within 25% of measured ones (Miglio and others, 2020), and slopes are usually too gentle. A run that names no functional takes r²SCAN where the tool allows that for the crystal, and otherwise PBEsol. In our tests on 15 crystals, r²SCAN's zero-point shifts were 40% over measured ones at the median. PBEsol's shifts are ABINIT's or Quantum ESPRESSO 7.5's, with our own pseudopotentials. r²SCAN's are VASP's, from displaced supercells. Our scripts join the sums and work out α, the expansion, supercells' force constants and, outside ABINIT, the longest waves.", "caveats": ["Its expansion is a learned potential's. Such potentials' expansions are typically 10 to 20% off measurement, and they often err on which axis expands more."]}, "values": {"zero-point_shift_of_the_gap_with_r²SCAN's_phonons_in_meV": null, "shift_of_the_gap_at_300_K_from_the_static_crystal's_with_r²SCAN's_phonons_in_meV": null, "change_of_the_gap_with_temperature_near_300_K_with_r²SCAN's_phonons_in_meV/K": null, "change_of_the_gap_with_temperature_near_300_K_at_a_fixed_lattice_with_r²SCAN's_phonons_in_meV/K": -0.62, "zero-point_shift_of_the_gap_at_a_fixed_lattice_with_r²SCAN's_phonons_in_meV": -544, "shift_of_the_gap_at_300_K_at_a_fixed_lattice_with_r²SCAN's_phonons_in_meV": -631, "band_gap_at_300_K_with_r²SCAN's_phonons_in_eV": null, "Fröhlich_coupling_α_of_the_more_strongly_coupled_carrier_with_r²SCAN's_phonons": 4.0}, "structure": {"cell": {"a": 5.558, "b": 5.588, "c": 9.624, "beta": 125.19}, "sites": [["La", "4e", 0.2562, 0.0323, 0.7495], ["Mg", "2a", 0, 0, 0], ["Ti", "2d", 0.5, 0, 0.5], ["O", "4e", 0.1795, 0.0172, 0.257], ["O", "4e", 0.2632, 0.7084, 0.0403], ["O", "4e", 0.3342, 0.221, 0.042]], "relaxed_in": "r²SCAN", "starting_structure": "a measured one from the Crystallography Open Database"}, "notes_on_the_results": {"notes": ["The gap with temperature, by the non-adiabatic theory of Allen, Heine and Cardona in VASP, with r²SCAN's electrons and harmonic phonons in the ground state's own cell. Between the ground state's band edges this calculation has a gap of 3.69 eV.", "At a fixed lattice, zero-point motion moves the valence edge (at Γ) by +249 meV and the conduction edge (at Γ) by −295, and so the gap by −544. At 300 K these are +294, −337 and −631 meV.", "For comparison, the long-range field of polar phonons alone would bind a hole by 261 meV (α = 3.7, with ⟨√m⟩² = 2.2 electron masses), and an electron by 283 meV (α = 4, with ⟨√m⟩² = 2.6 electron masses). That is Fröhlich's αħω, with ε∞ = 4.8, ε₀ = 31.0 and a mean polar phonon of 70 meV. The Born charges and ε∞ are by perturbation theory in our DFT code, with r²SCAN.", "The phonons' mean energy is 41 meV. The atoms' root mean square displacements along one axis at 0 and 300 K are, in pm: O 5.7 and 8.2; Mg 4.7 and 6.5; Ti 3.7 and 6.0; La 3.4 and 7.3.", "The crystal distorts, or has imaginary modes at rest or under a slight strain, in the learned potential PET-MAD, which relaxes the structure in place of DFT. The thermal expansion is by the quasi-harmonic approximation to first order, in the learned potential PET-OMat, on a structure that the potential relaxed and DFT didn't. Put on the ground state's own cell, it changes the volume by +0.76% at 0 K and +1.19% at 300 K, by which temperature it has changed a by +0.39%, b by +0.32% and c by +0.44%. In r²SCAN that moves the gap by −10 and −19 meV, with a slope of −0.049 meV/K near 300 K. Such potentials' expansions are typically 10 to 20% off measurement, and they often err on which axis expands more. A check by a second learned potential gave no usable result.", "At a fixed lattice, the gap changes by −0.620 meV/K near 300 K. With the expansion's −10 and −19 meV, its shifts at 0 and 300 K would be −554 and −651 meV, with a slope of −0.669 meV/K, but those totals count as no value.", "The phonons were calculated in one supercell, of 80 atoms and with one wave vector for its electrons, and interpolated to a mesh of 14×14×8, with a correction for longer polar waves. Halving that mesh moves the shifts at 0 and 300 K by 8 and 11 meV, and the slope by 0.04 meV/K. The sum's broadening, of 20 meV, makes the polar phonons' part of the slope a tenth or two too steep. r²SCAN puts the empty f bands of La too low, so its conduction edge may have more f character than the real one, and shift differently."]}, "run_times": {"this_calculation": ["Our DFT code, r²SCAN single point (20 atoms, 36 k-points): 7 s on 4 vCPUs (AMD EPYC).", "Our DFT code, r²SCAN single point, 4 runs (20 atoms, 150 k-points): 10 to 16 s each on 16 vCPUs (Intel Xeon), summing to 48 s.", "Our DFT code, r²SCAN DFPT permittivity and Born charges with their ground state (20 atoms, 36 k-points, 144-point k-mesh for the field's response in a reduced basis): 46 s on one H100 GPU.", "The learned potential PET-MAD, relaxation, and quasi-harmonic phonons in supercells (20-atom unit cell): 2.7 min on 16 vCPUs (Intel Xeon).", "The learned potential PET-OMat, relaxation, and quasi-harmonic phonons in supercells (20-atom unit cell): 1.9 min on 16 vCPUs (Intel Xeon).", "Our DFT code, r²SCAN single point with band energies, 4 runs (20 atoms, 36 k-points): from 7 s to 15 s (both of those: bands at 46 k-points) on 16 vCPUs (Intel Xeon), summing to 43 s.", "Our DFT code, r²SCAN single point with band energies, 6 runs (20 atoms, 36 k-points): from 9 s (bands at 5 k-points) to 12 s (bands at 22 k-points) on 4 vCPUs (AMD EPYC), summing to 62 s."]}}